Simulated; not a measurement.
{"formula": "ScRu2B3", "space_group": "Cmcm", "property": "Mössbauer parameters", "of": {"nucleus": "99Ru"}, "method": {"name": "r²SCAN", "program": "dft", "known_error": "In our tests its isomer shifts missed 11 measured ones by 0.06 mm/s on average, of a range of 1.9."}, "notes": ["The parameters are for atoms at rest. Velocities are for the γ ray of 89.4 keV. The coupling is eQVzz, for the excited level's tabulated quadrupole moment Q of +231 mb (Stone, IAEA, INDC(NDS)-0833, 2021). A site's number counts its element's sites in the structure's order.", "The hyperfine field rests on the calculated magnetic order, leaves out its orbital and dipolar parts, which can be as large, and isn't given as a value. In our tests on two oxides, with parallel spins, it was 0.9 and 2.9 times the measured one.", "The isomer shift is against Ru metal, from the density at the nucleus by a straight line that is fitted to the measured shifts of 11 sites. Four of those are complex ions, which we calculated in salts of our own choice. We haven't compared this nucleus's calculated couplings with measured ones.", "The gradients are those of the magnetic state, whose order, uneven filling of the orbitals or slight distortion can give a site a gradient or an asymmetry that the structure's symmetry forbids."], "caution": "The crystal's structure or ground state is in some doubt; see the notes after the results.", "values": {"sites": {"Ru1": {"isomer_shift_mm_per_s": -0.17, "quadrupole_coupling_mm_per_s": -0.69, "Vzz_1e21_V_per_m2": -8.96, "asymmetry": 0.19, "Vzz_axis": "along c", "contact_hyperfine_field_T": null}, "Ru2": {"isomer_shift_mm_per_s": -0.35, "quadrupole_coupling_mm_per_s": 0.82, "Vzz_1e21_V_per_m2": 10.5, "asymmetry": 0.44, "Vzz_axis": "along a", "contact_hyperfine_field_T": null}}, "mean_isomer_shift_mm_per_s": -0.26}, "structure": {"cell": {"a": 3.011, "b": 15.366, "c": 5.462}, "sites": [["Sc", "4c", 0, 0.3738, 0.25], ["Ru", "4a", 0, 0, 0], ["Ru", "4c", 0, 0.162, 0.25], ["B", "4c", 0, 0.5501, 0.25], ["B", "8f", 0, 0.2441, 0.593]], "relaxed_in": "r²SCAN", "starting_structure": "a calculated one from the Open Quantum Materials Database"}, "ground_state": {"method": "r²SCAN", "program": "dft", "energy_above_hull_meV_per_atom": 13, "magnetic_order": "ferromagnetic", "kind_of_order_is_decided_in_this_method": false}, "notes_on_the_results": {"notes": ["At Ru1 the calculation gives a contact hyperfine field of +0.7 T, counted as positive along the crystal's net spin moment.", "At Ru2 the calculation gives a contact hyperfine field of −1.8 T, counted as positive along the crystal's net spin moment.", "By Löwdin's projections, Ru1's d orbitals hold 7.29 electrons, and dxy + dx²−y² − (dxz + dyz)/2 − dz² is −0.03, with z along the axis of Vzz; Ru2's d orbitals hold 7.13 electrons, and dxy + dx²−y² − (dxz + dyz)/2 − dz² is +0.18, with z along the axis of Vzz. These counts move charge from anions to cations, so they compare only between sites with like neighbours, and to about 0.03 electron. A positive imbalance makes Vzz more positive, but uneven p orbitals, which aren't counted, often outweigh it.", "The remaining notes are on the crystal's structure and ground state.", "The magnetic order is undecided, since the lowest states are too close to rank with confidence. DFT often gives a metal weak moments that the real one lacks, so this one's may not be real."]}, "run_times": {"this_property": ["r²SCAN single point with electric field gradients, 2 runs (12 atoms, spin-polarised): 33 s (864 k-points) and 48 s (1,440 k-points) on 16 vCPUs (AMD EPYC).", "r²SCAN single point (12 atoms, 864 k-points, spin-polarised): 41 s on 16 vCPUs (AMD EPYC).", "Together these used 33 vCPU-minutes."]}}